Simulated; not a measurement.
{"formula": "SrSnTeO6", "space_group": "P312", "property": "lattice thermal conductivity", "of": {"temperature_K": 600}, "method": {"name": "the phonons' Boltzmann equation with three-phonon, four-phonon and isotope scattering, and wave-like tunnelling between branches, on forces from r²SCAN", "program": "The DFT code, phono3py 4.13 and FourPhonon 1.3, with our own scripts for the force constants", "known_error": "In our test of r²SCAN near 300 K on 44 crystals that are bonded in three dimensions, it lay typically 13% above single crystals' measured values and 50% above polycrystals', and one in ten was off by a factor of 2."}, "notes": ["The crystal is taken as perfectly ordered, and any mixing of its elements on one kind of site, as in a solid solution, would usually lower the conductivity, and greatly if their masses differ widely.", "The conductivity is a mean over directions, for the perfect lattice as it is at 0 K, whether or not that survives to this temperature.", "The force constants were fitted to the forces in 158 randomly displaced supercells, with Born charges found by perturbation theory with r²SCAN.", "The strongest bonds set the cubic forces' share, which says little of a loosely held atom.", "The carriers' medians are weighted by the heat that each mode carries, and that of the free path needn't be the product of the other two. These medians follow whichever modes still carry the heat, so more scattering can raise them.", "The carriers' speed along a direction is only its part that way, and the figures that name no direction are of the mean.", "Branches are counted from the lowest at each wavevector.", "The phonons' mesh has 1,331 wavevectors, and a listed mode's share of the heat is that of all its equivalent wavevectors together. The modes nearest Γ also stand for the longer waves that the mesh misses, so their shares, and those of the lowest frequencies, depend on the mesh.", "Tunnelling between branches is in the conductivity, and is left out of the shares of the heat and of the medians.", "The grains' walls are taken to scatter every phonon. The values by axis within one grain have the bulk crystal's tunnelling.", "Wavevectors q are in the reciprocal axes of the conventional cell.", "The values leave out spin–orbit coupling.", "The remaining notes are on the crystal's structure and ground state.", "The gap in r²SCAN is typically 20 to 30% too narrow, by our tests."], "structure": {"cell": {"a": 5.319, "c": 5.368}, "sites": [["Sr", "1a", 0, 0, 0], ["Sn", "1d", "1/3", "2/3", 0.5], ["Te", "1f", "2/3", "1/3", 0.5], ["O", "6l", 0.3847, 0.0186, 0.705]], "relaxed_in": "r²SCAN", "starting_structure": "a calculated one, made by putting other elements into a structure from the Materials Project or the Crystallography Open Database and relaxing it with the learned potential PET-OMat"}, "values": {"conductivity_W_per_m_K": 4.0, "conductivity_by_axis_W_per_m_K": {"a": 4.8, "b": 4.8, "c": 2.2}, "isotopically_pure_conductivity_W_per_m_K": 4.0, "conductivity_in_100_nm_grains_W_per_m_K": 3.1, "conductivity_by_axis_within_one_100_nm_grain_W_per_m_K": {"a": 3.8, "b": 3.8, "c": 1.8}, "frequency_below_which_heat_is_carried_in_100_nm_grains_cm-1": {"50%": 77, "90%": 214}, "percent_of_heat_by_the_lowest_three_branches_in_100_nm_grains": 77, "lattice_thermal_diffusivity_mm2_per_s": 1.5, "isochoric_heat_capacity_MJ_per_m3_K": 2.61, "heat_carriers": {"median_free_path_nm": 17, "median_speed_km_per_s": 2.7, "median_lifetime_ps": 6.4, "percent_of_heat_capacity_that_carries_half_the_heat": 1.3}, "heat_carriers_along_the_best_direction": {"median_speed_km_per_s": 2.3, "median_lifetime_ps": 6.4, "percent_of_heat_capacity_that_carries_half_the_heat": 0.8}, "heat_carriers_along_the_worst_direction": {"median_speed_km_per_s": 1.6, "median_lifetime_ps": 6.6, "percent_of_heat_capacity_that_carries_half_the_heat": 0.71}, "frequency_below_which_heat_is_carried_cm-1": {"50%": 70, "90%": 176}, "percent_of_heat_by_frequency_cm-1": {"0 to 50": 32, "50 to 100": 45, "100 to 150": 9, "150 to 200": 5, "200 to 250": 1, "250 to 300": 3, "over 300": 4}, "percent_of_heat_by_branch": {"1": 21, "2": 26, "3": 35, "4": 2, "5": 1, "6": 1, "7 to 27": 14}, "modes_that_carry_the_most_heat": [{"branch": 3, "at": "q = (1/11, 0, 0)", "equivalent_wavevectors": 6, "frequency_cm-1": 42, "speed_km_per_s": 6.4, "lifetime_ps": 26, "percent_of_heat": 7.7}, {"branch": 3, "at": "q = (1/11, 0, 1/11)", "equivalent_wavevectors": 12, "frequency_cm-1": 48, "speed_km_per_s": 5.8, "lifetime_ps": 8.9, "percent_of_heat": 3.6}, {"branch": 2, "at": "q = (1/11, 0, 1/11)", "equivalent_wavevectors": 12, "frequency_cm-1": 26, "speed_km_per_s": 3.4, "lifetime_ps": 18, "percent_of_heat": 2.5}, {"branch": 3, "at": "q = (2/11, 0, 1/11)", "equivalent_wavevectors": 12, "frequency_cm-1": 85, "speed_km_per_s": 5.7, "lifetime_ps": 8.0, "percent_of_heat": 2.4}, {"branch": 1, "at": "q = (1/11, 0, 1/11)", "equivalent_wavevectors": 12, "frequency_cm-1": 25, "speed_km_per_s": 2.9, "lifetime_ps": 22, "percent_of_heat": 2.2}, {"branch": 3, "at": "q = (1/11, 1/11, 0)", "equivalent_wavevectors": 6, "frequency_cm-1": 72, "speed_km_per_s": 6.1, "lifetime_ps": 10, "percent_of_heat": 2.0}, {"branch": 3, "at": "q = (2/11, 0, 0)", "equivalent_wavevectors": 6, "frequency_cm-1": 83, "speed_km_per_s": 6.0, "lifetime_ps": 11, "percent_of_heat": 1.8}, {"branch": 3, "at": "q = (0, 0, 1/11)", "equivalent_wavevectors": 2, "frequency_cm-1": 25, "speed_km_per_s": 4.3, "lifetime_ps": 38, "percent_of_heat": 1.5}], "heat_capacity_weighted_anharmonic_linewidth_percent_of_frequency": 2.4, "cubic_forces_at_classical_thermal_displacements_percent_of_harmonic": 19, "four_phonon_percent_of_heat_carrying_phonons_scattering": 9, "tunnelling_percent_of_conductivity": 6}, "ground_state": {"method": "r²SCAN", "program": "dft", "energy_above_hull_meV_per_atom": 0, "magnetic_order": "none"}, "notes_on_the_results": {"notes": ["The conductivity would be 9% higher without four-phonon scattering, and 1% higher in the relaxation-time approximation.", "Our own correction for the longest sound waves, which phono3py's mesh samples poorly, gives 9% of the conductivity.", "Tunnelling isn't calculated again for the mean values without four-phonon scattering, with one isotope of each element and in grains, but is held at 0.26 W/(m K).", "By the fitted force constants, the lowest optical mode at Γ is 127 cm⁻¹, moving the atoms mostly perpendicular to c, with 79% of its kinetic energy on Sr; and the lowest mode of the waves that double the cell, at L, is 52 cm⁻¹, moving the atoms mostly perpendicular to c, with 42% of its kinetic energy on Sr, 24% on Sn, 18% on Te and 16% on O.", "A separate calculation of its harmonic spectrum, by frozen waves, found no imaginary mode at its own wavevectors."]}, "run_times": {"this_property": ["Drawing of randomly displaced supercells: 2 s on 4 vCPUs (AMD EPYC).", "r²SCAN single point, 160 runs: from 8 s (27 atoms, 2×2×2 k-mesh) to 27 s (45 atoms, 9 k-points) on 4 vCPUs (AMD EPYC), summing to 48 min.", "r²SCAN single point, 2 runs (45 atoms, 12 k-points): 9 to 14 s each on 16 vCPUs (AMD EPYC).", "r²SCAN DFPT permittivity and Born charges with their ground state (9 atoms, 81 k-points, further k-points of its own for the field's response): 18 s on 4 vCPUs (AMD EPYC 9R45).", "phono3py and FourPhonon, phonon Boltzmann transport with three-phonon scattering and randomly sampled four-phonon processes, after a fit of force constants to given forces (9 atoms, 1,331 three-phonon q-points): 5.0 min on 16 vCPUs (AMD EPYC).", "Together these used 4.6 vCPU-hours."]}}